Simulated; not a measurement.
{"formula": "C19H13N5O2", "space_group": "Cc", "property": "spin–orbit splittings at the band edges", "method": {"name": "r²SCAN with spin–orbit coupling", "program": "dft", "known_error": "In our tests on 11 semiconductors with no atom heavier than tellurium, r²SCAN's split-off energies were typically 5% under the measured ones (in Carrier and Wei, arXiv:cond-mat/0403409), while its gaps are usually too narrow, and its spin splittings have had only one test against measurement (Sakano et al., arXiv:1205.3005)."}, "notes": ["The bands, and so the gap, were made self-consistent with spin–orbit coupling, with no atom moved.", "Coordinates of k are in the reciprocal axes of the conventional cell.", "The remaining notes are on the crystal's structure and ground state.", "In a crystal of molecules, the gap in r²SCAN+rVV10 was typically 35 to 45% narrower than by G₀W₀ in our tests."], "values": {"r²SCAN_gap_without_the_coupling_eV": 3.65, "r²SCAN_gap_with_the_coupling_eV": 3.65, "valence_top_at": "near k = (0.1, 0.01, −0.06)", "conduction_bottom_at": "near k = (0.98, 0.02, 0)", "valence_spin_splitting_meV": 0, "valence_spin_splitting_coefficient_α_eV_Å": "under 0.05", "conduction_spin_splitting_meV": 0, "conduction_spin_splitting_coefficient_α_eV_Å": "under 0.05"}, "structure": {"cell": {"a": 16.078, "b": 9.653, "c": 12.843, "beta": 127.41}, "sites": [["C", "4a", 0, -0.0034, 0], ["C", "4a", 0.0227, 0.4519, 0.4665], ["C", "4a", 0.0422, 0.3485, 0.13], ["C", "4a", 0.0974, 0.0395, 0.5331], ["C", "4a", 0.0997, 0.1104, 0.4397], ["C", "4a", 0.1223, 0.4978, 0.5684], ["C", "4a", 0.132, 0.3993, 0.1505], ["C", "4a", 0.1918, -0.0014, 0.167], ["C", "4a", 0.2016, 0.1651, 0.9057], ["C", "4a", 0.2109, 0.3083, 0.9189], ["C", "4a", 0.1977, 0.1517, 0.4624], ["C", "4a", 0.2812, 0.0827, 1.0067], ["C", "4a", 0.2989, 0.368, 0.0312], ["C", "4a", 0.3497, 0.1476, 0.5039], ["C", "4a", 0.368, 0.1412, 0.1211], ["C", "4a", 0.3767, 0.2844, 0.1327], ["C", "4a", 0.41, 0.4566, 0.8798], ["C", "4a", 0.4202, 0.3835, 0.795], ["C", "4a", 0.4459, 0.0975, 0.5274], ["H", "4a", 0.0118, 0.3751, 0.3975], ["H", "4a", 0.0461, 0.2702, 0.1932], ["H", "4a", 0.135, 0.1168, 0.8174], ["H", "4a", 0.1501, 0.374, 0.8403], ["H", "4a", 0.1888, 0.4538, 0.5787], ["H", "4a", 0.2074, 0.3569, 0.2296], ["H", "4a", 0.3067, 0.4798, 0.0383], ["H", "4a", 0.333, 0.0501, 0.811], ["H", "4a", 0.3337, 0.4809, 0.8534], ["H", "4a", 0.352, 0.347, 0.7009], ["H", "4a", 0.4277, 0.0745, 0.1995], ["H", "4a", 0.4443, 0.3306, 0.2215], ["H", "4a", 0.4959, 0.4464, 0.5695], ["O", "4a", 0.1905, 0.098, 0.2243], ["O", "4a", 0.2723, 0.0858, 0.7175], ["N", "4a", 0.0126, 0.1471, 0.3224], ["N", "4a", 0.2227, 0.28, 0.4579], ["N", "4a", 0.2759, 0.0638, 0.4922], ["N", "4a", 0.3194, 0.2776, 0.4852], ["N", "4a", 0.436, -0.0003, 0.4459]], "relaxed_in": "r²SCAN+rVV10", "starting_structure": "a measured one from the Crystallography Open Database"}, "ground_state": {"method": "r²SCAN+rVV10", "program": "dft", "energy_above_hull_meV_per_atom": 250, "magnetic_order": "none"}, "notes_on_the_results": {"notes": ["Without the coupling, neither edge is a threefold level that lies clear of the other bands, so no split-off energy is given.", "Spins at the valence edge: the band's two branches lie within 1 meV of each other. Near Γ they have no splitting that is linear in k, or one with a coefficient under 0.05 eV Å.", "Spins at the conduction edge: the band's two branches lie within 1 meV of each other. Near the zone-boundary point k = (1, 0, 0) they have no splitting that is linear in k, or one with a coefficient under 0.05 eV Å.", "The remaining notes are on the crystal's structure and ground state.", "Its volume ends 5% smaller than in the measured structure from which it began. The calculation leaves out thermal and zero-point expansion."]}, "run_times": {"this_property": ["r²SCAN single point, 2 runs (78 atoms): 12 s (16 k-points) and 22 s (48 k-points) on 16 vCPUs (Intel Xeon).", "r²SCAN single point with band energies, 2 runs (78 atoms, 16 k-points): 16 s (bands at 10 k-points) and 22 s (bands at 55 k-points) on 16 vCPUs.", "r²SCAN+SOC single point with band energies (78 atoms, 16 k-points, with a search for the band edges over many further k-points): 2.1 min on 16 vCPUs (AMD EPYC).", "Together these used 52 vCPU-minutes."]}}